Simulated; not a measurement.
{"formula": "LaCoPN", "space_group": "P4/nmm", "property": "magnetic moments under pressure", "method": {"name": "r²SCAN, from cells of slightly less and more volume with the shape and atoms relaxed, at 0 K", "program": "dft", "known_error": "In our tests of r²SCAN on three strongly magnetic metals, the net moment's fall with pressure was within 12% of the measured one in two of them, but three times too small in YFe₂, and in 29 crystals whose d ln m/d ln V was 1 or more, another meta-GGA found no magnetic order in half, and typically differed by a factor of two in the rest."}, "notes": ["The remaining notes are on the crystal's structure and ground state.", "r²SCAN can give a metal moments that are too large, or that the real one lacks, and can choose the wrong order."], "caution": "The crystal's structure or ground state is in some doubt; see the notes after the results.", "values": {"log_moment_slope_with_log_volume": 2.97, "hydrostatic_bulk_modulus_GPa": 162}, "structure": {"origin_choice": 2, "cell": {"a": 3.798, "c": 8.029}, "sites": [["La", "2c", 0.25, 0.25, 0.3295], ["Co", "2a", 0.75, 0.25, 0], ["P", "2c", 0.25, 0.25, 0.8581], ["N", "2c", 0.25, 0.25, 0.6432]], "relaxed_in": "r²SCAN", "starting_structure": "a guess, made by putting other elements into another crystal's structure, and relaxing or resizing it with learned potentials"}, "ground_state": {"method": "r²SCAN", "program": "dft", "energy_above_hull_meV_per_atom": 0, "magnetic_order": "ferromagnetic", "kind_of_order_is_decided_in_this_method": false}, "notes_on_the_results": {"notes": ["With 2% less and more volume (steps of 0.02 in ln V), and the shape and atoms relaxed, in the same magnetic order, the pressure changes by +3.38 and −3.09 GPa, which is a bulk modulus of 162 GPa. Each 1% of volume changes a by 0.37% and c by 0.26%.", "The integral of the spin density's size, which is 0.18 μB per atom, changes by −5.92% when squeezed and by +5.96% when stretched, so d ln m/d ln V is 2.97. The net moment changes by −0.037 and +0.036 μB per formula unit.", "The remaining notes are on the crystal's structure and ground state.", "The magnetic order is undecided, since the lowest states are too close to rank with confidence."]}, "run_times": {"this_property": ["r²SCAN relaxation in a fixed cell, 5 runs (8 atoms, 726 k-points, spin-polarised): from 9 s (2 steps) to 22 s (5 steps) on 16 vCPUs (AMD EPYC), summing to 85 s."]}}